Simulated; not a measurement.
{"material": "amorphous Sn₃₇Zn₃₄Si₂₉ oxide", "family": "amorphous oxide semiconductors", "design": {"base": "Zn", "second": "Sn", "second_percent": 37, "third": "Si", "third_percent": 29, "fourth": null, "fourth_percent": 0}, "nominal_atomic_percent": {"O": 62.41, "Si": 10.9, "Sn": 13.91, "Zn": 12.78}, "method": "One cell of this glass, which learned potentials quenched from the melt and DFT then relaxed. One cell's values scatter about the glass's. Springs kept the hot anions from pairing. So fast a quench leaves more disorder than a real glass has, and the composition may really crystallise or unmix. VASP then calculated the cells in r²SCAN+rVV10 at one k-point, without spin. A cell counts as relaxed if no force is over 0.15 eV/Å. A learned potential proposes how the ions follow a strain or a field, and directions in which it slides are pinned. That can leave one cell's modulus a fifth too high. The moduli are Voigt's averages, an upper bound. Neighbours are counted within 1.32 times the cation's usual distance to its three nearest anions, and their means are over the cations. The mean bond length averages each kind of bond's median. The formation energy is from the elements' crystals and molecules, whose runs had their own cutoff and k-meshes, with no correction. The electrons' responses are plain r²SCAN's. ε∞ is from our DFT code, by perturbation theory on a 3×3×3 mesh, with the cells as VASP had relaxed them. The ions' part of κ is VASP's, with Born charges from a finite field at one k-point. The spectrum is VASP's, of independent electrons on a 3×3×3 mesh, with the empty bands raised by HSE06's shift. Tauc's line is fitted where α is 30,000 to 200,000 per cm, and no gap is given where it ends well below the cells' lowest transitions. The index is at 633 nm, from our DFT code's ε∞, with that spectrum's dispersion.", "check_against_measurements": {"summary": "Against measurements on dense films and bulk glasses of oxides and oxynitrides, this method's mean error, and its root-mean-square error in a change, were: density 1% low and 5% (45 cases); Young's modulus 18% low and 21% (29 cases); index 1% high and 3% (34 cases); dielectric constant κ 3% low and 37% (76 cases); Tauc gap 13% low and 23% (31 cases, and 1 with no value). Over amorphous materials of all sorts, they were 1% high and 2% for 50 bond lengths, and 1% high and 13% for 53 coordination numbers. No formation energy or thermal conductivity was compared. Those cases had ε∞ from VASP's finite field at one k-point, so the index and κ with our DFT code's ε∞ haven't been compared with measurements.", "properties": {"density": {"bar": "met", "least_change_taken_as_resolved": "12%"}, "Young's modulus": {"bar": "missed, with an error in a change of 21% (23% among films), against a bar of 11% and 64% for predicting no change", "least_change_taken_as_resolved": "26%"}, "refractive index": {"bar": "missed, with an error in a change of 4.1% among films, against a bar of 3.5% and 19% for predicting no change", "least_change_taken_as_resolved": "7%"}, "dielectric constant κ": {"bar": "missed, with an error in a change of 37% (45% among films), against a bar of 15% and 90% for predicting no change", "least_change_taken_as_resolved": "57%"}, "mean bond length": {"bar": "missed, with an error in a change of 2.7% among films, against a bar of 2% and 22% for predicting no change", "least_change_taken_as_resolved": "4%"}, "mean coordination number": {"bar": "missed, with an error in a change of 13% (15% among films), against a bar of 10% and 69% for predicting no change", "least_change_taken_as_resolved": "17%"}}}, "atoms_in_the_cell": {"O": 63, "Si": 11, "Sn": 14, "Zn": 13}, "density_g_per_cm3": 5.03, "youngs_modulus_gpa": 105.599, "mean_coordination": 4.895, "mean_bond_length_angstrom": 1.951, "formation_energy_ev_per_atom": -2.085, "static_dielectric_constant": 9.698, "refractive_index": 1.888, "bulk_modulus_gpa": 87.241, "shear_modulus_gpa": 40.669, "electronic_dielectric_constant": 3.459, "hse06_gap_between_levels_at_gamma_ev": 3.249, "failures": [], "structure_from_the_learned_potential": {"cubic_cell_side_angstrom": 10.832, "positions_angstrom": {"O": [[1.431, 1.781, 1.451], [8.508, 6.383, 8.523], [1.116, 4.422, 1.836], [5.503, 8.1, 5.119], [10.223, 9.616, 4.995], [8.424, 10.587, 7.054], [8.277, 9.88, 10.018], [9.123, 5.257, 1.649], [9.523, 6.048, 4.873], [3.293, 0.683, 2.383], [3.443, 10.25, 5.459], [5.27, 6.48, 9.153], [0.976, 7.35, 1.194], [6.438, 0.13, 3.426], [7.964, 8.537, 5.461], [3.64, 3.551, 2.483], [8.511, 7.533, 0.072], [5.978, 2.277, 1.99], [10.343, 1.562, 9.939], [0.205, 5.739, 7.083], [4.302, 9.078, 2.647], [5.745, 3.982, 8.598], [1.889, 5.515, 10.191], [10.143, 4.16, 9.779], [7.632, 1.579, 8.783], [6.68, 7.66, 2.089], [4.439, 1.64, 10.147], [8.152, 3.715, 6.821], [2.98, 4.465, 7.725], [6.053, 10.737, 0.84], [4.407, 4.386, 10.632], [0.796, 6.805, 3.776], [3.673, 6.782, 1.65], [0.052, 10.523, 1.649], [5.37, 8.872, 10.079], [6.978, 6.138, 6.107], [2.203, 8.118, 9.775], [7.359, 3.331, 4.262], [2.343, 10.118, 0.541], [1.857, 2.871, 9.529], [1.096, 1.157, 4.019], [7.008, 5.09, 10.77], [5.811, 10.823, 8.002], [4.485, 1.842, 4.567], [0.079, 9.664, 9.81], [9.27, 1.79, 5.331], [3.83, 1.923, 7.209], [2.302, 3.107, 5.237], [8.321, 0.975, 1.525], [6.812, 1.616, 6.19], [0.909, 0.676, 6.638], [0.066, 3.023, 7.512], [4.034, 8.518, 7.753], [1.624, 8.436, 5.995], [2.352, 10.662, 8.798], [6.571, 8.218, 7.675], [4.806, 4.015, 5.565], [9.876, 8.456, 7.209], [10.698, 6.886, 9.712], [5.852, 5.333, 3.049], [1.757, 9.656, 3.159], [3.371, 7.047, 4.253], [0.116, 3.639, 4.067]], "Si": [[6.796, 0.828, 1.998], [6.734, 7.72, 6.115], [5.267, 8.043, 8.679], [1.724, 9.661, 9.876], [5.667, 5.075, 9.84], [9.092, 9.46, 6.129], [1.282, 6.982, 10.492], [1.631, 0.108, 1.91], [7.158, 0.707, 7.484], [7.943, 2.635, 5.58], [3.791, 2.742, 5.809]], "Sn": [[10.457, 5.325, 3.109], [9.288, 8.286, 9.153], [5.104, 7.227, 3.209], [0.294, 2.325, 5.64], [1.331, 10.252, 5.127], [0.154, 7.175, 5.713], [3.826, 3.107, 8.948], [2.232, 7.734, 2.705], [4.502, 10.733, 3.829], [9.621, 0.116, 0.236], [1.123, 4.578, 8.441], [1.815, 2.907, 3.118], [8.974, 5.661, 10.37], [5.492, 3.473, 3.607]], "Zn": [[9.187, 2.723, 8.627], [1.006, 1.293, 8.541], [3.9, 10.606, 7.528], [8.855, 5.542, 6.76], [6.185, 4.583, 6.836], [3.043, 5.053, 1.059], [4.323, 9.615, 0.74], [0.524, 3.016, 0.201], [3.589, 8.039, 5.933], [7.311, 5.849, 1.908], [6.983, 8.693, 0.466], [4.142, 2.072, 1.137], [6.111, 0.662, 9.858]]}}, "structure_relaxed_by_dft": {"cubic_cell_side_angstrom": 10.812, "positions_angstrom": {"O": [[1.422, 1.773, 1.456], [8.491, 6.375, 8.498], [1.108, 4.423, 1.842], [5.489, 8.13, 5.104], [10.215, 9.593, 4.974], [8.422, 10.577, 7.059], [8.252, 9.879, 9.988], [9.114, 5.256, 1.641], [9.485, 6.065, 4.852], [3.281, 0.677, 2.392], [3.433, 10.236, 5.463], [5.275, 6.469, 9.156], [0.983, 7.33, 1.195], [6.436, 0.12, 3.45], [7.946, 8.546, 5.447], [3.627, 3.542, 2.481], [8.51, 7.533, 0.076], [5.958, 2.255, 1.997], [10.328, 1.561, 9.921], [0.225, 5.728, 7.05], [4.283, 9.057, 2.658], [5.735, 3.974, 8.572], [1.889, 5.496, 10.172], [10.133, 4.16, 9.756], [7.607, 1.589, 8.769], [6.673, 7.655, 2.084], [4.441, 1.624, 10.125], [8.132, 3.709, 6.79], [2.984, 4.459, 7.7], [6.044, 10.694, 0.864], [4.403, 4.371, 10.617], [0.808, 6.784, 3.776], [3.675, 6.782, 1.64], [0.045, 10.489, 1.654], [5.351, 8.868, 10.058], [6.95, 6.138, 6.069], [2.218, 8.097, 9.759], [7.349, 3.315, 4.231], [2.336, 10.098, 0.542], [1.856, 2.863, 9.51], [1.097, 1.153, 4.014], [7.012, 5.065, 10.745], [5.796, 10.795, 7.979], [4.462, 1.845, 4.559], [0.081, 9.644, 9.787], [9.255, 1.766, 5.318], [3.816, 1.924, 7.196], [2.281, 3.114, 5.229], [8.312, 0.97, 1.528], [6.792, 1.607, 6.167], [0.889, 0.67, 6.634], [0.058, 3.033, 7.493], [4.016, 8.472, 7.731], [1.625, 8.419, 5.994], [2.358, 10.634, 8.773], [6.565, 8.204, 7.666], [4.796, 4.022, 5.544], [9.866, 8.449, 7.188], [10.686, 6.882, 9.679], [5.832, 5.325, 3.031], [1.744, 9.631, 3.161], [3.369, 6.995, 4.253], [0.091, 3.636, 4.061]], "Si": [[6.791, 0.816, 2.017], [6.717, 7.723, 6.098], [5.254, 8.023, 8.665], [1.728, 9.637, 9.856], [5.664, 5.055, 9.822], [9.08, 9.461, 6.111], [1.286, 6.967, 10.47], [1.626, 0.102, 1.916], [7.142, 0.709, 7.47], [7.927, 2.622, 5.555], [3.774, 2.754, 5.802]], "Sn": [[10.43, 5.325, 3.11], [9.27, 8.281, 9.129], [5.104, 7.219, 3.213], [0.29, 2.326, 5.632], [1.334, 10.236, 5.125], [0.145, 7.176, 5.701], [3.822, 3.094, 8.934], [2.237, 7.721, 2.708], [4.495, 10.714, 3.835], [9.605, 0.118, 0.239], [1.125, 4.573, 8.422], [1.804, 2.906, 3.113], [8.966, 5.66, 10.346], [5.475, 3.47, 3.595]], "Zn": [[9.172, 2.716, 8.618], [1.003, 1.277, 8.53], [3.896, 10.586, 7.503], [8.842, 5.529, 6.739], [6.171, 4.586, 6.817], [3.046, 5.043, 1.071], [4.307, 9.568, 0.744], [0.528, 3.02, 0.208], [3.581, 7.995, 5.925], [7.292, 5.837, 1.884], [6.981, 8.704, 0.478], [4.124, 2.052, 1.13], [6.111, 0.628, 9.854]]}}, "run_times": ["r²SCAN response to a field in our DFT code, 4 runs (101 atoms): 27 to 34 s each on one H100."]}